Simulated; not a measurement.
{"formula": "Ag3TaSe4", "space_group": "P-43m", "property": "orbital make-up of the electronic states", "method": {"name": "r²SCAN+rVV10, with Löwdin's projections of the states", "program": "our DFT code", "known_error": "In our tests on 61 crystals, our DFT code and VASP agreed within 0.05 eV on a centre and 1 point on a share nine times in ten, but another choice of orbitals often changes a share by 10 to 60% of itself, and typically moves a centre by 0.1 eV, or by 0.3 for an early metal's d and 0.7 for a metal's p."}, "notes": ["Our DFT code projects the states on free atoms' orbitals, made orthogonal by Löwdin's method, and our own script averages over energy, so counts and shares are approximate.", "A shell's centre is the mean energy of the middle 80% of its filled states, over all its element's atoms, and its marks are the means around their 10% and 90% points. Its count includes its share of the bonds, so a formally empty shell has one too.", "Energies are from the valence-band top, and states are counted down to −12 eV, or −17 for Ta 5d and Se 4p. A shell may have gaps between its marks, so its centre is a mean and needn't be a level. Weight in a distant band can pull a mark far out, and the centre too.", "The shares of the highest filled and the lowest empty state are means over any states that are degenerate with them. Those within 0.3 eV can differ, since a flatter band nearby can outweigh that state.", "The rest of the states lies in shells that aren't named, such as most elements' outer s, or in no orbital, as between the atoms. At the lowest empty state it is so large that the named shells are a poor description. Most metals' empty p shells aren't projected on, so their neighbours' counts and shares take in part of that weight.", "These states are calculated without spin–orbit coupling, which would split Se 4p and Ta 5d.", "The remaining notes are on the crystal's structure and ground state.", "r²SCAN+rVV10 puts Cu's and Ag's filled d levels too high, so such a compound's gap is typically 0.6 to 1.1 eV too narrow, and can close."], "values": {"filled_shells": {"Ag 4d": {"electrons_per_atom": 9.7, "centre_eV": -3.91, "lower_mark_eV": -5.0, "upper_mark_eV": -2.0}, "Ta 5d": {"electrons_per_atom": 3.9, "centre_eV": -3.08, "lower_mark_eV": null, "upper_mark_eV": -1.7}, "Se 4p": {"electrons_per_atom": 4.6, "centre_eV": -2.93, "lower_mark_eV": -5.0, "upper_mark_eV": -0.6}}, "shares_within_0.3_eV_of_the_valence_band_top_percent": {"Se 4p": 73, "Ag 4d": 24, "the rest": 3}, "shares_within_0.3_eV_of_the_conduction_band_bottom_percent": {"Ta 5d": 51, "Se 4p": 21, "Ag 4d": 5, "the rest": 24}, "shares_of_the_highest_filled_state_percent": {"Se 4p": 73, "Ag 4d": 25, "the rest": 2}, "shares_of_the_lowest_empty_state_percent": {"Se 4p": 7, "the rest": 93}}, "structure": {"cell": {"a": 6.152}, "sites": [["Ag", "3c", 0, 0.5, 0.5], ["Ta", "1b", 0.5, 0.5, 0.5], ["Se", "4e", 0.2679, 0.2679, 0.2679]], "relaxed_in": "r²SCAN+rVV10", "starting_structure": "a calculated one, made by putting other elements into a structure from the Materials Project or the Crystallography Open Database and relaxing it with the learned potential PET-OMat"}, "ground_state": {"method": "r²SCAN+rVV10", "program": "our DFT code", "energy_above_hull_meV_per_atom": 11, "magnetic_order": "none"}, "notes_on_the_results": {"notes": ["Part of Ta 5d lies far down, among the s bands, which pull its lower mark down to −8.0 eV, so that isn't given as a value."]}, "run_times": {"this_property": ["Our DFT code, r²SCAN+rVV10 single point with density of states (8 atoms, 4×4×4 k-mesh, 9×9×9 k-mesh for the density of states): 14 s on 16 vCPUs (AMD EPYC)."]}}